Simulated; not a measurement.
{"subject": "Segregation of Cl in place of Ru to the Σ9 (221)[1-10] symmetric tilt boundary of RuAl (CsCl type)", "series": ["Guests in place of Ru at the Σ9 (221)[1-10] symmetric tilt boundary of RuAl (CsCl type), in which the guest changes", "Cl in place of Ru at the grain boundaries of RuAl (CsCl type), in which the boundary changes"], "method": "Plane-wave PAW r²SCAN, at a cutoff of 450 eV, with no spin–orbit coupling, zero-point energy or entropy. The periodic cell has 144 sites and one guest for every 0.80 nm² of the boundary, 8.9 Å from its images. Its size is fixed, and its second boundary, whose atoms are held, is 12.2 Å away. The learned potential PET-MAD proposed forms at the boundary from 36 starts. r²SCAN relaxed 4 of those forms, mostly the likeliest to be lowest. The perfect crystal, in a cell of 128 sites, was searched likewise. Throughout, the perfect crystal included, the guest replaces one Ru atom. It may prefer another sort of site, which isn't compared here. A guest beside a vacancy wasn't tried, and a large one may lie lower there. Relaxations ran to 0.015 eV/Å, looser than the program's default, on 5 k-points with a Gaussian smearing of 0.25 eV. Each energy is a single point on 30 k-points, at a smearing of 0.15 eV, with a search for lower electronic states, extrapolated to no smearing. In those the program solves a few k-points and interpolates to the rest, which isn't its default, and the search's trials take a coarser mesh. The other cells' meshes are about as dense. The other methods are such single points on r²SCAN's lowest structures, scaled to their own volume of RuAl: PBEsol (390 eV, lengths × 0.9975) and RPBE (390 eV, lengths × 1.0131). Neighbours are an element's atoms up to 1.25 times as far as its nearest. A segregation energy is a form's energy less that of the guest's lowest form in the perfect crystal, so a negative one means that the boundary binds it. Whether the guest would dissolve or precipitate isn't tested.", "known_errors": "In our tests on 6 cases in conducting compounds, twice the area moved the lowest segregation energy by 0.03 eV on average (3% of the mean size, and at most 0.05 eV), and the change in the work of separation by 0.02 eV on average (2% of the mean size, and at most 0.03 eV). Harder searches on other potentials found a form over 0.05 eV lower, in the bulk or at the boundary, in 1 of 20 random cases, and on the faces in 1 of 20. The wider cells were of NiAl, RuAl and TiN, the searches were in those, ZrN and TaN, and neither had a silicide or an antisite.", "lab_check": "Too few measurements could be compared to pass or fail our segregation energies in conducting compounds. Against the only one, a loosely measured free energy in NiAl, r²SCAN bound the guest too strongly, by 438% of the measured size.", "clean_boundary": {"method": "r²SCAN", "crystal": "CsCl type", "sigma": 9, "disorientation_deg": 38.94, "energy_J_m2": 1.582, "excess_volume_A": 0.28, "work_of_separation_J_m2": 3.98, "roomiest_hole_radius_A": 2.03, "roomiest_hole_radius_in_the_bulk_A": 1.67, "repeat_in_coincidence_cells": 1, "found_by": "A search of 1,009 trials on interatomic potentials, ranked by the learned PET-MAD, varied the grains' slide, the boundary's number of atoms and its repeat, at the crystal's composition. r²SCAN relaxed the lowest candidates, and this is the lowest of those that ended soundly, or the simplest that ties with it. Another form lies within 3% of its energy."}, "in_the_perfect_crystal": [{"form": "in place of Ru", "r²SCAN": {"site_without_the_guest": {"neighbours": "8 Al at a mean 2.58 Å and 6 Ru at a mean 2.98 Å", "Voronoi_volume_A3": 13.3}, "guest_off_that_site_A": 0.55, "guest_to_neighbours_A": {"Al": [2.36, 2.66, 2.66, 2.68, 2.94], "Ru": [2.63, 2.65, 2.65]}, "guest_Voronoi_volume_A3": 14.9, "largest_move_of_the_host_A": 0.32, "guest_Bader_charge_e": -0.89}}], "at_the_boundary": [{"form": "in place of Ru, 0.9 Å from the plane", "such_places_per_nm2": 7.49, "r²SCAN": {"site_without_the_guest": {"neighbours": "7 Al at a mean 2.64 Å and 5 Ru at a mean 2.82 Å", "Voronoi_volume_A3": 13.8}, "guest_off_that_site_A": 1.1, "guest_to_neighbours_A": {"Al": [2.34, 2.53, 2.82], "Ru": [2.37, 2.43, 2.49]}, "guest_Voronoi_volume_A3": 15.9, "largest_move_of_the_host_A": 0.8, "guest_Bader_charge_e": -0.88, "segregation_energy_eV": -1.84}}, {"form": "in place of Ru, 1.4 Å from the plane (the tightest site)", "such_places_per_nm2": 7.49, "r²SCAN": {"site_without_the_guest": {"neighbours": "7 Al at a mean 2.52 Å and 6 Ru at a mean 3.03 Å", "Voronoi_volume_A3": 13.3}, "guest_off_that_site_A": 1.36, "guest_to_neighbours_A": {"Ru": [2.36, 2.5, 2.5], "Al": [2.45, 2.47, 2.64, 2.64]}, "guest_Voronoi_volume_A3": 14.9, "largest_move_of_the_host_A": 0.81, "guest_Bader_charge_e": -0.9, "segregation_energy_eV": -1.05}}, {"form": "in place of Ru, 2.9 Å from the plane", "such_places_per_nm2": 7.49, "r²SCAN": {"site_without_the_guest": {"neighbours": "8 Al at a mean 2.68 Å and 6 Ru at a mean 2.94 Å", "Voronoi_volume_A3": 14.0}, "guest_off_that_site_A": 0.51, "guest_to_neighbours_A": {"Ru": [2.43, 2.44, 2.44], "Al": [2.58, 2.58, 2.78, 2.88, 3.05, 3.06, 3.15]}, "guest_Voronoi_volume_A3": 15.2, "largest_move_of_the_host_A": 0.57, "guest_Bader_charge_e": -0.76, "segregation_energy_eV": -0.82}}, {"form": "in place of Ru, 0.6 Å from the plane (the roomiest site)", "such_places_per_nm2": 3.75, "r²SCAN": {"site_without_the_guest": {"neighbours": "8 Al at a mean 2.62 Å and 6 Ru at a mean 3.06 Å", "Voronoi_volume_A3": 14.1}, "guest_off_that_site_A": 0.87, "guest_to_neighbours_A": {"Ru": [2.4, 2.54, 2.93], "Al": [2.43, 2.47, 2.8, 3.02]}, "guest_Voronoi_volume_A3": 16.6, "largest_move_of_the_host_A": 0.69, "guest_Bader_charge_e": -0.85, "segregation_energy_eV": -0.6}}], "lowest_form": {"segregation_energy_eV": {"r²SCAN": -1.84, "PBEsol": -1.67, "RPBE": -1.57}, "agreement": "The methods agree on the sign. In r²SCAN, PBEsol and RPBE the boundary binds the guest. They span 0.27 eV, or 15% of the largest."}, "cohesion": {"method": "The cell is parted at the weakest cut that was found for the clean boundary (others may be as weak) by 13 Å of vacuum, with a dipole correction, and relaxed. The change in the work of separation is the guest's energy on the faces less that in its lowest form at the boundary (Rice and Wang's measure), so a positive one strengthens it and a negative one embrittles it. This is ideal brittle parting, with no plasticity, and it matters only as far as the guest gathers there. r²SCAN relaxed 3 of the potential's forms on the faces.", "lab_check": "Too few measurements could be compared to pass or fail our changes to cohesion in conducting compounds. r²SCAN had the right sign for 0 of 2 guests that mechanical tests find to strengthen NiAl's boundaries, or for 2 of 2 with the guest left where the cut finds it. No other compound was checked.", "doubts": ["Some of these results are doubtful; see the notes after them."], "with_the_guest_in_its_lowest_form_on_or_just_under_either_face": {"form": "1.8 Å beyond the outermost plane of a face that ends in Al and Ru, with one Ru site left empty 3.2 Å away", "r²SCAN": {"site_without_the_guest": {"neighbours": "4 Al at a mean 2.55 Å and 3 Ru at a mean 2.75 Å"}, "guest_off_that_site_A": 3.22, "guest_to_neighbours_A": {"Al": [2.29], "Ru": [2.43]}, "largest_move_of_the_host_A": 0.2, "guest_Bader_charge_e": -0.72, "change_in_work_function_eV": 0.3, "segregation_energy_eV": -5.84}, "change_in_work_of_separation_eV_per_guest": {"r²SCAN": -4.0, "PBEsol": -4.42, "RPBE": -4.32}, "at_this_coverage": {"r²SCAN": {"J_m2": -0.8, "percent_of_the_clean_work": -20.1}}, "agreement": "The methods agree on the sign. In r²SCAN, PBEsol and RPBE it lowers the work of separation of the boundary. They span 0.42 eV, or 10% of the largest."}, "with_the_guest_left_where_that_cut_finds_it": "the same form", "notes_on_the_results": {"doubts": ["In r²SCAN, PBEsol and RPBE, on the faces, the cell without the guest is magnetic, and the guest can change its moments.", "So its faces are metastable, and the value of a guest that disturbs them is unsure by up to about 0.4 eV."]}}, "structure": {"about": "The lowest form at the boundary, relaxed in r²SCAN, in Å, from the guest outwards. The boundary is normal to z.", "cell": [[6.328, 6.328, 0.0], [-6.328, 6.328, 0.0], [0.0, 0.0, 24.43]], "atoms": "Cl 0.00 0.00 0.00; Al -1.42 -0.80 1.68; Ru 0.93 0.60 2.10; Ru 0.85 -2.08 0.93; Ru -1.27 0.05 -2.14; Al 0.87 -1.44 -1.89; Al -1.34 2.31 -0.89; Al 0.87 2.75 0.88; Al 0.90 1.44 -2.74; Ru -1.21 -2.78 -1.32; Al 3.05 -0.77 1.30; Ru -3.38 0.61 -0.37; Al -1.27 2.11 2.61; Ru 3.02 0.00 -2.15; Al 3.00 2.20 -0.84; Ru 0.87 3.58 -1.30; Al -1.28 -3.58 0.90; Al 0.83 -1.45 3.59; Al -3.32 -1.47 -1.75; Ru -3.38 -2.10 0.89; Ru -3.47 0.60 2.18; Ru 2.92 -2.66 -1.30; Ru -1.28 0.01 4.04; Al 0.86 -4.14 -0.78; Ru 0.88 -0.65 -4.23; Ru -1.28 -2.84 3.13; Al -3.36 2.73 0.89; Ru -1.23 4.18 0.90; Al -1.24 -2.05 -3.77; Al 2.95 2.14 2.60; Ru -1.22 2.86 -3.30; Al -3.35 1.51 -2.78; Ru 0.84 3.54 3.10; Al 0.85 1.41 4.54; Ru 0.87 -3.50 -3.29; Al -1.24 0.71 -4.68; Al 0.84 -4.11 2.58; Ru 2.97 0.00 3.95; Ru 5.02 0.59 -0.35; Ru 2.95 -2.80 3.09; Al -3.37 -1.50 3.59; Al 2.98 -2.07 -3.80; Ru 2.97 2.85 -3.29; Al -1.22 4.88 -1.77; Ru -3.33 -0.65 -4.19; Al -5.49 -0.68 0.81; Ru 5.12 0.59 2.18; Al 2.98 0.72 -4.69; Ru 0.87 2.16 -5.20; Al -1.23 -4.86 -2.79; Al 0.88 4.31 -3.76; Ru -5.45 0.05 -2.07; Al -3.38 1.44 4.61; Ru -1.26 2.81 5.09; Al -1.27 -2.08 5.59; Al -1.28 4.82 3.56; Ru 0.84 -0.70 6.04; Ru 0.84 -3.51 5.08; Al 0.87 -2.73 -5.78; Ru -1.24 -1.36 -6.24; Ru 2.94 2.81 5.10; Ru -3.35 2.15 -5.23; Al 2.96 -2.08 5.56; Ru 5.09 -0.66 -4.22; Al -1.26 0.69 6.53; Ru -5.50 0.00 3.85; Al 0.87 0.02 -6.69; Ru -1.24 -4.18 -5.22; Al -1.27 -4.92 4.63; Al -1.25 3.60 -5.78; Ru -3.38 -0.69 6.03; Al 0.85 4.26 5.55; Ru 2.98 -1.36 -6.25; Al 2.96 0.67 6.49; Al -3.35 -2.72 -5.77; Al -5.45 0.70 -4.67; Ru 0.85 2.13 7.01; Ru -1.24 1.46 -7.16; Al -3.35 0.01 -6.67; Ru 2.97 1.46 -7.16; Ru 5.07 -0.70 6.02; Ru 0.87 4.97 -6.23; Ru -3.38 2.13 7.03; Al 0.85 -2.76 7.58; Al 0.87 2.83 -7.63; Ru -1.26 -1.39 8.06; Ru -1.26 -4.21 7.04; Al 5.08 0.02 -6.68; Al -1.26 3.56 7.58; Al -1.24 -3.50 -7.64; Al -5.48 0.68 6.47; Al 0.85 0.00 8.49; Ru 0.86 -2.07 -8.39; Ru 2.96 -1.39 8.05; Ru 0.87 -4.87 -7.16; Al -3.37 -2.76 7.58; Al -1.25 -0.56 -8.67; Al -3.35 2.83 -7.64; Al -3.37 -0.01 8.49; Ru -1.26 1.44 8.98; Al 2.97 -0.56 -8.68; Ru 0.86 0.72 -9.13; Ru -3.36 -2.07 -8.38; Ru 0.85 4.94 8.04; Ru -1.24 4.26 -8.39; Ru 2.96 1.44 8.97; Ru -3.36 0.72 -9.13; Al 0.85 2.81 9.44; Al 5.07 -0.01 8.49; Al -1.25 2.08 -9.64; Al -1.26 -3.52 9.45; Ru 0.85 -4.89 8.96; Al -5.46 -0.56 -8.67; Al 2.97 2.08 -9.64; Al -3.37 2.81 9.45; Ru 0.85 -2.08 10.19; Ru -1.25 -2.64 -10.05; Ru 5.08 0.72 -9.13; Al 0.86 -4.25 -9.64; Al -1.25 -0.57 10.48; Ru 0.86 3.69 -10.05; Ru 2.97 -2.64 -10.05; Al 2.96 -0.57 10.48; Ru -3.37 -2.08 10.19; Ru 0.86 0.71 10.94; Ru -1.26 4.25 10.19; Ru -1.25 0.02 -11.31; Al 0.86 -1.37 -11.31; Al 0.86 1.53 -11.31; Ru -3.36 0.71 10.94; Ru 2.97 0.02 -11.31; Al -1.25 2.08 11.45; Al -5.47 -0.57 10.48; Al -3.36 -1.37 -11.31; Al -3.36 1.53 -11.31; Al 2.97 2.08 11.45; Ru 5.07 0.71 10.94; Ru -1.25 -2.64 11.85; Al 0.86 -4.25 11.45; Al -1.25 -4.79 -11.31; Al -1.25 4.95 -11.31; Ru 0.86 3.69 11.85; Ru 2.97 -2.64 11.85; Ru -5.47 0.02 -11.31"}, "run_times": ["relaxations with the learned potential PET-MAD, which propose the guest's sites, 3 runs (128 to 144 atoms): 54 to 218 s each on 16 vCPUs (AMD EPYC, Intel Xeon).", "r²SCAN relaxation, 11 runs (128 to 144 atoms): 93 to 507 s each on 8 vCPUs (AMD EPYC).", "r²SCAN single point, with a search for lower electronic states, in the DFT code, 5 runs (128 to 144 atoms): 162 to 661 s each on 16 vCPUs (AMD EPYC).", "r²SCAN single point, with a search for lower electronic states, in the DFT code, 5 runs (128 to 144 atoms): 33 to 119 s each on one H200.", "PBEsol stresses of the perfect crystal, for its lattice, in the DFT code (2 atoms): 5 s on 16 vCPUs (AMD EPYC).", "PBEsol single point, with a search for lower electronic states, in the DFT code, 2 runs (128 atoms): 22 to 23 s each on one H100.", "RPBE stresses of the perfect crystal, for its lattice, in the DFT code (2 atoms): 5 s on 16 vCPUs (AMD EPYC).", "RPBE single point, with a search for lower electronic states, in the DFT code, 5 runs (128 to 144 atoms): 18 to 47 s each on one H200.", "RPBE single point, with a search for lower electronic states, in the DFT code (128 atoms): 21 s on one H100.", "PBEsol single point, with a search for lower electronic states, in the DFT code, 4 runs (144 atoms): 17 to 49 s each on one H200.", "r²SCAN relaxation (144 atoms): 481 s on 16 vCPUs (AMD EPYC).", "r²SCAN relaxation, 4 runs (144 atoms): 20 to 42 s each on one H200."]}